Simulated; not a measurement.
{"step": "N–H + H′₂ → N–H′ + HH′", "site": "a dangling bond on N, backed by two Si and one Ga", "place": "1.5 Å into the amorphous Si₃N₄ from interface 1, the Ga face, (0001), of GaN under Si₃N₄", "stack": "Si₃N₄ on the polar faces of GaN", "series": ["the step X–H + H′₂ → X–H′ + HH′ (X is the site's own atom), at the dangling bonds in a stack of Si₃N₄ on the polar faces of GaN", "X–H + H′₂ → X–H′ + HH′ (X is the site's own atom), at the dangling bond that H156 leaves in a stack of Si₃N₄ on the polar faces of Al₀.₂₅Ga₀.₇₅N, and in stacks of the same bonding, by the channel's share of Al"], "model": "The clean cell has 292 atoms and is 11.5 × 11.5 Å in the plane. It repeats 12 Å of GaN and 11 Å of amorphous Si₃N₄, with no vacuum. In the plane the GaN has r²SCAN's lattice constant (a = 3.184 Å). The film is one small network of about 3.0 g/cm³, which stands in for the glass. 10% of its atoms are H, which its band edges and permittivity leave out. Interface 1 has 13 Ga–N bonds to the film. Interface 2 has seven N–Si bonds to the film, with three threefold N atoms left unbonded to it. Both faces' bonding was chosen by counting electrons, to fill every bond and to offset the crystal's polarisation. In r²SCAN the highest filled level, which lies mostly on N in the film, is 0.4 eV over the channel's valence edge. The cell has one twofold N atom, five fourfold N atoms and one fivefold Si atom. The cell is one of 48 networks that were annealed by switching bonds under a model of springs, with 21 H atoms on chosen sorts of site. The learned potential PET-MAD relaxed the lowest, and r²SCAN chose among eight for a low energy, a clean gap, a small field in the channel and a usual density. The cell was aged until 47 anneals and pushes with PET-MAD proposed nothing that r²SCAN put 0.01 eV lower. r²SCAN then relaxed its atoms and its period. A real interface has many local structures, and this is only one.", "method": "Plane-wave PAW DFT in our DFT code, with waves that fade out about a cutoff of 510 eV and end at 561, the one k-point (¼, ¼, ¼) and 0.01 eV of Gaussian smearing. A model of springs sketched routes for this step, with its possible partners and the sides from which they meet. PET-MAD and another learned potential followed those, and proposed 2 routes. The meta-GGA r²SCAN took a single point at each one's top, and relaxed the ends of each, with all atoms free in a fixed lattice. It ran a climbing-image nudged elastic band of five inner images on 2 of them, and the one with about the lowest top is given, with a preference for the named bonds and for low ends. The screened hybrid HSE06 then relaxed that route's ends and band again. The values in the double range-separated hybrid HISS are single points on HSE06's structures. The values in r²SCAN+rVV10 and the GGA RPBE are single points on r²SCAN's structures. The periodic images of each stage's fitted dipole are removed by this study's own model of layered dielectrics. Every functional's start, top and end were solved with a search for lower electronic states. This is one step at one site of one model, and another mechanism can be lower. The energies have no vibrations, tunnelling or temperature.", "known_errors": "Against 10 measured activation energies of H₂'s reaction with dangling bonds and of the H's loss, with zero-point terms, HSE06 was 0.35 eV off on average (16% of their size). That missed our marks, but beat predicting no change between like cases. The others' mean misses were: HISS 0.36 eV (17%), r²SCAN 0.39 eV (18%). At the Si and Ge of a channel, its barriers counted from H₂ in the gas were on average 0.33 eV too low (21%), and its energies to free an H atom 0.48 eV too high (18%). Some of the measured barriers count from H₂ dissolved in the oxide, which could move that first error by 0.1 eV (6%) either way. Those are all in Si, SiGe, SiC or SiO₂, and no other material's, passivant's or step's energy was checked. In 162 cases drawn at random, a wider search from another seed found a top over 0.1 eV lower in r²SCAN for 11, by up to 1.05 eV (65% of its barrier). In 124 cases, VASP's r²SCAN barrier on the same structures differed by 0.01 eV on average (0.9%).", "conventions": "The reaction energy is the end's less the start's. Each is this route's own local minimum, with the reactants or the products side by side, and their lowest form can lie well under it. Atoms keep their numbers in the clean stack, but for added ones and the site's own H, which follow those, and z runs across the layers. Each near atom is given in one periodic image, so a bond may cross the cell's edge. An IAO charge is an atom's charge in our DFT code's intrinsic atomic orbitals.", "bonds_in_HSE06": {"broken": ["N155–H293", "H294–H295"], "formed": ["N155–H294", "H293–H295"]}, "barrier_eV": {"HSE06": 1.47, "HISS": 1.59, "r²SCAN": 1.45, "r²SCAN+rVV10": 1.45, "RPBE": 1.41}, "reverse_barrier_eV": {"HSE06": 1.47, "HISS": 1.59, "r²SCAN": 1.45, "r²SCAN+rVV10": 1.45, "RPBE": 1.41}, "reaction_energy_eV": {"HSE06": 0.0, "HISS": 0.0, "r²SCAN": 0.0, "r²SCAN+rVV10": 0.0, "RPBE": 0.0}, "eV over the neutral passivated site alone and H₂ in the gas": {"start": {"HSE06": 0.87, "HISS": 0.83, "r²SCAN": 0.82, "r²SCAN+rVV10": 0.7, "RPBE": 1.23}, "top": {"HSE06": 2.34, "HISS": 2.42, "r²SCAN": 2.27, "r²SCAN+rVV10": 2.15, "RPBE": 2.64}, "end": {"HSE06": 0.87, "HISS": 0.83, "r²SCAN": 0.82, "r²SCAN+rVV10": 0.7, "RPBE": 1.23}}, "agreement_of_the_functionals": {"spread_of_the_barrier": "0.18 eV, or 12% of HSE06's barrier", "all_give_the_reaction_energy_one_sign": true}, "paths": {"HSE06": {"distance_along_it_angstrom": [0.0, 1.51, 3.62, 5.64, 7.75, 9.97, 12.11], "uncorrected_energy_eV": [0.0, 0.24, 0.45, 1.47, 0.51, 0.22, 0.0], "lengths_angstrom": {"N155–H293": [1.04, 2.24, 2.28, 2.4, 2.44, 2.63, 2.6], "N155–H294": [2.46, 2.24, 2.25, 1.26, 1.03, 1.03, 1.04], "H293–H295": [2.23, 2.29, 1.93, 0.94, 0.75, 0.76, 0.75], "H294–H295": [0.75, 0.74, 0.75, 0.97, 1.84, 1.77, 1.95]}}, "r²SCAN": {"distance_along_it_angstrom": [0.0, 1.46, 3.56, 5.61, 7.76, 11.33, 11.53], "uncorrected_energy_eV": [0.0, 0.24, 0.43, 1.45, 0.54, 0.01, 0.0], "lengths_angstrom": {"N155–H293": [1.04, 2.27, 2.3, 2.4, 2.45, 2.57, 2.6], "N155–H294": [2.46, 2.09, 2.28, 1.27, 1.03, 1.04, 1.04], "H293–H295": [2.24, 2.42, 1.93, 0.93, 0.75, 0.75, 0.75], "H294–H295": [0.75, 0.74, 0.75, 0.97, 1.86, 1.93, 1.95]}}}, "hydrogen's_vibrations_in_r²SCAN": {"moving_atoms_with_all_others_held": ["H293", "H294", "H295"], "harmonic_modes_per_cm": {"start": [500, 614, 701, 774, 798, 1068, 1136, 2931, 4146], "top": ["1259i", 299, 1111, 1215, 1268, 1308, 1562, 1735, 2431], "end": [500, 616, 704, 778, 801, 1068, 1136, 2931, 4140]}, "zero_point_energy_to_add_eV": {"barrier": {"H": -0.108, "D": -0.076}, "reverse_barrier": {"H": -0.108, "D": -0.077}, "reaction_energy": {"H": 0.0, "D": 0.0}}}, "rates": {"about": "Estimates as (kT/h) exp(−barrier/kT), with any zero-point term above, and with no entropy or tunnelling. They are for atoms that already lie as at that end, so the supply of a reactant isn't in them. A barrier under 0.15 eV has none, nor has a path with no top between its ends, or an end that is held or that lies over a dip. The isotope ratio is from the harmonic partition functions of the modes above. An error of 0.1 eV is a factor of 18 at 125 °C, and of 6 at 400 °C.", "forward at 125 °C": {"log10_per_second": {"HSE06": -4.3, "HISS": -5.8, "r²SCAN": -4.1, "r²SCAN+rVV10": -4.1, "RPBE": -3.6}, "spread_in_decades": 2.2, "rate_over_that_with_D_for_every_moving_H": 3.2}, "forward at 400 °C": {"log10_per_second": {"HSE06": 2.9, "HISS": 2.1, "r²SCAN": 3.1, "r²SCAN+rVV10": 3.1, "RPBE": 3.4}, "spread_in_decades": 1.3, "rate_over_that_with_D_for_every_moving_H": 2.4}, "reverse at 125 °C": {"log10_per_second": {"HSE06": -4.3, "HISS": -5.8, "r²SCAN": -4.1, "r²SCAN+rVV10": -4.1, "RPBE": -3.6}, "spread_in_decades": 2.2, "rate_over_that_with_D_for_every_moving_H": 3.2}, "reverse at 400 °C": {"log10_per_second": {"HSE06": 2.9, "HISS": 2.1, "r²SCAN": 3.1, "r²SCAN+rVV10": 3.1, "RPBE": 3.4}, "spread_in_decades": 1.3, "rate_over_that_with_D_for_every_moving_H": 2.4}}, "electrons_in_HSE06": {"gap of GaN, eV": 3.21, "start": {"iao_charges": {"H293": 0.31, "H294": 0.02, "H295": 0.05, "N155": -0.92}}, "top": {"iao_charges": {"H293": 0.23, "H294": 0.21, "H295": -0.13, "N155": -0.98}, "localised orbitals over the valence edge of GaN": [{"eV": 0.43, "spin": "both", "filling": 1.0, "largest_shares": {"N253": 0.24, "N155": 0.1, "H295": 0.1, "N242": 0.07}}]}, "end": {"iao_charges": {"H293": 0.05, "H294": 0.31, "H295": 0.02, "N155": -0.92}}}, "ends_in_HSE06": {"start": [{"atom": "H293", "bonds_angstrom": {"N155": 1.039}}, {"atom": "H294", "bonds_angstrom": {"H295": 0.754}}, {"atom": "H295", "bonds_angstrom": {"H294": 0.754}}, {"atom": "N155", "bonds_angstrom": {"H293": 1.039, "Si215": 1.772, "Si231": 1.886, "Ga150": 2.261}, "bond_angles_degrees": [84.8, 102.7, 106.7, 110.2, 124.3, 126.9]}], "end": [{"atom": "H293", "bonds_angstrom": {"H295": 0.754}}, {"atom": "H294", "bonds_angstrom": {"N155": 1.04}}, {"atom": "H295", "bonds_angstrom": {"H293": 0.754}}, {"atom": "N155", "bonds_angstrom": {"H294": 1.04, "Si215": 1.772, "Si231": 1.886, "Ga150": 2.262}, "bond_angles_degrees": [84.8, 102.7, 106.7, 110.2, 124.3, 126.9]}]}, "near_atoms_in_HSE06_angstrom": {"start": {"H295": [1.76, 1.99, -1.03], "H293": [-0.06, 1.35, 0.1], "H294": [1.56, 1.26, -0.98], "N242": [1.35, 1.0, 1.31], "N155": [-0.77, 1.86, -0.46], "Si215": [-2.39, 1.58, 0.22], "Ga150": [-0.18, 1.38, -2.58], "N135": [1.24, 0.11, -3.14], "Si229": [3.06, 0.96, 0.87], "Si194": [1.61, 2.64, 1.89], "Si231": [-0.94, 3.57, 0.32], "N240": [3.74, 0.18, -0.43], "Ga142": [3.09, 0.49, -2.42], "N280": [0.34, 3.68, 1.5], "H159": [2.01, 3.63, -1.08], "N278": [-2.53, 3.24, 0.89], "N272": [-3.67, 1.87, -0.86], "N291": [3.22, 2.65, 1.1], "N129": [0.32, 3.11, -3.28], "Ga136": [2.1, 3.63, -2.64], "N266": [-0.82, 4.8, -0.86], "H186": [2.17, 4.53, 0.05], "N121": [3.43, 2.29, -3.16]}, "top, those over 0.1 Å from the start": {"H295": [0.0, 0.0, 0.0], "H293": [0.57, 0.45, 0.6], "H294": [-0.27, 0.91, -0.19], "N155": [-0.85, 1.96, -0.6], "Si229": [3.15, 1.0, 0.87], "H159": [1.94, 3.39, -1.04]}, "end, those over 0.1 Å from the start": {"H295": [1.56, 1.26, -0.98], "H293": [1.76, 1.99, -1.03], "H294": [-0.06, 1.35, 0.1]}}, "other_routes_in_r²SCAN": ["Its top lies 0.56 eV under the given one's, and in it N242–H293 also breaks, N253–H295 also breaks, N155–H293 doesn't change as named and H294–H295 doesn't change as named."], "run_times": ["r²SCAN relaxation in our DFT code (292 atoms): 60 s on 16 vCPUs (AMD EPYC).", "r²SCAN single point with a search for lower states in our DFT code (292 atoms): 124 s on 16 vCPUs (AMD EPYC).", "sketches of the reaction's routes from a model of springs: 3 s on 2 vCPUs (AMD EPYC).", "searches for saddles and their ends with a learned potential, and not DFT (294 atoms): 136 s on one shared H100.", "r²SCAN single point in our DFT code, 2 runs (294 atoms): 65 to 118 s each on 16 vCPUs (AMD EPYC 9755, Intel Xeon).", "r²SCAN relaxation of a reaction's end in our DFT code, 3 runs (294 atoms): 175 to 412 s each on 16 vCPUs (AMD EPYC 9755, Intel Xeon).", "search of the reaction's routes with the learned potential PET-MAD (294 atoms): 1,151 s on 16 vCPUs (AMD EPYC).", "r²SCAN relaxation of a reaction's end in our DFT code (294 atoms): 12 s on one H100.", "r²SCAN elastic band in our DFT code, 2 runs (294 atoms): 77 to 84 s each on one H100.", "r²SCAN single point with a search for lower states in our DFT code, 3 runs (294 atoms): 12 to 13 s each on one H100.", "HSE06 relaxation in our DFT code (292 atoms): 520 s on 16 vCPUs (AMD EPYC).", "HSE06 single point with a search for lower states in our DFT code (292 atoms): 599 s on 32 vCPUs (AMD EPYC).", "HSE06 relaxation of a reaction's end in our DFT code, 2 runs (294 atoms): 19 to 20 s each on one H100.", "HSE06 elastic band in our DFT code (294 atoms): 147 s on one H100.", "HSE06 single point with a search for lower states in our DFT code, 3 runs (294 atoms): 38 to 42 s each on one H100.", "HISS single point with a search for lower states in our DFT code, 3 runs (294 atoms): 53 to 69 s each on one H100.", "HISS single point with a search for lower states in our DFT code (292 atoms): 620 s on 32 vCPUs (AMD EPYC).", "RPBE single point with a search for lower states in our DFT code, 3 runs (294 atoms): 10 to 16 s each on one H100.", "RPBE single point with a search for lower states in our DFT code (292 atoms): 113 s on 16 vCPUs (AMD EPYC).", "r²SCAN+rVV10 single point with a search for lower states in our DFT code, 3 runs (294 atoms): 12 to 17 s each on one H100.", "r²SCAN+rVV10 single point with a search for lower states in our DFT code (292 atoms): 159 s on 16 vCPUs (AMD EPYC).", "r²SCAN displacements of hydrogen in our DFT code, 3 runs (294 atoms): 498 to 1,297 s each on 16 vCPUs (AMD EPYC 9R45, Intel Xeon, Intel Xeon Platinum 8488C)."]}